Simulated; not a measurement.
{"formula": "Sc3Te2S2", "space_group": "C2/m", "property": "plasma frequency and Fermi velocity", "method": {"name": "r²SCAN", "program": "The DFT code and BoltzTraP2 26.3.1", "known_error": "In our tests on 28 metals, its plasma frequencies missed the measured ones by 13% in the median and were mostly too high, most of all in the magnets Fe and FeSn, at 1.7 and 2.6 times the measured."}, "notes": ["BoltzTraP2 interpolated the bands from 914 irreducible k-points. The sums over the Fermi surface are at 300 K, without spin–orbit coupling. The plasma frequency is Drude's, unscreened. All electrons are taken to have one mean free path λ, which isn't calculated. Correlations that make electrons heavier are left out."], "structure": {"cell": {"a": 12.668, "b": 3.81, "c": 6.984, "beta": 98.27}, "sites": [["Sc", "2a", 0, 0, 0], ["Sc", "4i", 0.2413, 0, 0.7691], ["Te", "4i", 0.1199, 0, 0.3792], ["S", "4i", 0.3714, 0, 0.0984]], "relaxed_in": "r²SCAN", "starting_structure": "a calculated one from the Alexandria database"}, "values": {"plasma_frequency_eV": 2.78, "rms_fermi_velocity_1e5_m_per_s": 4.91, "resistivity_times_mean_free_path_1e-16_ohm_m2": 31.9, "lowest_plasma_frequency_eV": 2.15, "highest_plasma_frequency_eV": 3.57, "resistivity_times_mean_free_path_along_best_axis_1e-16_ohm_m2": 19.9, "resistivity_times_mean_free_path_along_worst_axis_1e-16_ohm_m2": 51.6}, "ground_state": {"method": "r²SCAN", "program": "dft", "energy_above_hull_meV_per_atom": 51, "magnetic_order": "none"}, "notes_on_the_results": {"notes": ["The plasma frequency is 3.57 eV along b, 2.40 at 5° from the normal to the ab plane and 2.15 at 5° from a, with a root mean square of 2.78.", "The resistivity times λ is 19.9 × 10⁻¹⁶ Ω m² along b, 41.0 at 7° from the normal to the ab plane and 51.6 at 7° from a, with a harmonic mean of 31.9."]}, "run_times": {"this_property": ["r²SCAN single point with band energies, 5 runs (7 atoms, 270 k-points): from 8 s (bands at 121 k-points) to 14 s (bands at 914 k-points) on 16 vCPUs (AMD EPYC), summing to 57 s.", "BoltzTraP2, band interpolation and Boltzmann transport, 3 runs (7 atoms): from 3 s (3 bands, 357 irreducible k-points) to 5 s (3 bands, 914 irreducible k-points) on 4 vCPUs (Intel Xeon), summing to 12 s.", "Together these used 16 vCPU-minutes."]}}